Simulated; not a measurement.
{"formula": "K2PtAs2Se6", "space_group": "P-3", "property": "band gap", "method": {"name": "HSE06, without phonons or spin–orbit coupling, but for the values that name the coupling", "program": "dft", "known_error": "In our tests on nine compounds of Pd, Pt or Ir without moments, none an oxide, fluoride or chloride, HSE06 missed the measured gap by 0.3 eV on average, either way."}, "notes": ["HSE06's band edges were sought on its k-mesh, at points where the ground state's bands lie at or near their edges, and where its own levels pointed to a narrower gap. So a place that symmetry doesn't fix is usually taken from those bands, and is only rough.", "The change that spin–orbit coupling makes to the gap is from HSE06 made self-consistent with it.", "Coordinates of k are in the reciprocal axes of the conventional cell."], "values": {"band_gap_eV": 1.3, "gap_type": "indirect", "valence_top_at": "near k = (0.11, 0, 0.5)", "conduction_bottom_at": "L", "least_direct_gap_eV": 1.72, "least_direct_gap_at": "near k = (0.3, −0.01, 0.42)", "band_gap_with_spin_orbit_eV": 1.32, "least_direct_gap_with_spin_orbit_eV": 1.74}, "structure": {"cell": {"a": 6.823, "c": 7.28}, "sites": [["K", "2d", "1/3", "2/3", 0.4119], ["Pt", "1a", 0, 0, 0], ["As", "2d", "1/3", "2/3", 0.9598], ["Se", "6g", 0.0986, 0.3267, 0.7869]], "relaxed_in": "r²SCAN+rVV10", "starting_structure": "a calculated one, made by putting other elements into a structure from the Materials Project or the Crystallography Open Database and relaxing it with the learned potential PET-OMat"}, "ground_state": {"method": "r²SCAN+rVV10", "program": "dft", "energy_above_hull_meV_per_atom": 20, "band_gap_eV": 0.79, "band_gap_with_spin_orbit_eV": 0.81, "magnetic_order": "none"}, "run_times": {"this_property": ["HSE06 single point with band energies, 2 runs (11 atoms): 23 s (18 k-points, bands at 3 k-points) and 72 s (4×4×4 k-mesh, bands at 2 k-points) on 16 vCPUs (Intel Xeon).", "HSE06+SOC single point with band energies (11 atoms, 18 k-points, bands at 3 k-points): 1.8 min on 32 vCPUs (AMD EPYC).", "Together these used 81 vCPU-minutes."]}}